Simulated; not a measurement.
{"formula": "SrPt(PO4)2", "space_group": "C2/c", "property": "relaxed structure and formation energy", "method": {"name": "r²SCAN", "program": "our DFT code", "known_error": "On oxides and halides in our tests, it missed measured formation enthalpies by 0.07 eV per atom and volumes by 1% on average. Its competing phases and elements may have used any of our builds. Put on one zero, their energies agreed within 0.13 meV per atom in nine of ten, but about one magnetic run in fifty ended in another state."}, "notes": ["A learned potential took the relaxation's first steps, and DFT finished it. No distortion of lower symmetry was looked for, except any that an order of spins or orbitals brings, so the crystal may be unstable against one.", "The values with spin–orbit coupling rest on a further run, with no atom moved. All the others leave it out. In our tests on six compounds, our DFT code and VASP differed by 0.01 eV per atom on average in the coupling's effect on the formation energy.", "The hull is built from a list of measured and predicted phases of these elements, in the same method. Most of those were relaxed by a learned potential and then loosely by DFT, which in a few left the potential's cell as it was.", "In our tests the cohesive energies of 22 transition metals missed by 0.4 eV per atom on average, and a compound carries its elements' errors in proportion.", "A label such as O1 counts that element's sites, in the structure's order.", "The formation energy is relative to fcc Sr (ferromagnetic in r²SCAN, unlike the real metal; the moments lower that metal by about 8 meV per Sr atom), fcc Pt, black P (measured enthalpies usually start from red P or else from white P, which lies higher) and O₂ molecules.", "Our list of phases has no other structure of this formula, so none was compared.", "In our tests on compounds of Rh, Ir, Pd, Pt or Au with oxygen or a halogen, the gap in r²SCAN was typically 30 to 50% narrower than HSE06's, which may itself be too wide."], "structure": {"cell": {"a": 16.495, "b": 5.166, "c": 7.994, "beta": 115.53}, "sites": [["Sr", "4e", 0, 0.6855, 0.25], ["Pt", "4c", 0.25, 0.25, 0], ["P", "8f", 0.1463, 0.2407, 0.2633], ["O", "8f", 0.0545, 0.2783, 0.1058], ["O", "8f", 0.1429, 0.0224, 0.8594], ["O", "8f", 0.1594, 0.4621, 0.4072], ["O", "8f", 0.2289, 0.2368, 0.2246]], "relaxed_in": "r²SCAN", "before_relaxation": {"source": "a guess, made by putting other elements into another crystal's structure, and relaxing or resizing it with learned potentials", "space_group": "C2/c", "cell": {"a": 16.563, "b": 5.165, "c": 8.038, "beta": 116.09}, "sites": [["Sr", "4e", 0, 0.6874, 0.25], ["Pt", "4c", 0.25, 0.25, 0], ["P", "8f", 0.1462, 0.2407, 0.2608], ["O", "8f", 0.054, 0.2765, 0.1027], ["O", "8f", 0.1431, 0.0209, 0.8582], ["O", "8f", 0.1588, 0.4637, 0.4027], ["O", "8f", 0.2286, 0.2351, 0.2234]]}}, "values": {"formation_energy_eV_per_atom": -2.211, "energy_above_hull_meV_per_atom": 0, "cohesive_energy_eV_per_atom": 5.29, "band_gap_eV": 2.09, "gap_is_direct": false, "least_direct_gap_eV": 2.39, "density_g_per_cm3": 5.11, "volume_Å3_per_atom": 12.8, "magnetic_order": "none", "formation_energy_with_spin_orbit_eV_per_atom": -2.221, "band_gap_with_spin_orbit_eV": 2.16, "least_direct_gap_with_spin_orbit_eV": 2.4, "dimensions_of_bonding": 3, "is_polar": false, "nearest_neighbours_Å": {"P–O": 1.51, "Pt–O": 1.97, "Sr–O": 2.59}, "neighbours": {"Sr": "8 O at 2.59 to 2.73 Å", "Pt": "6 O (2 at 1.97 and 4 at 2.01 Å) [PtO₆ octahedron, angles 84 to 96°]", "P": "4 O (1 at 1.51, 1 at 1.52 and 2 at 1.57 Å)", "O1": "1 P at 1.51 Å and 2 Sr at 2.59 and 2.73 Å", "O2 and O3": "1 P at 1.57 Å, 1 Pt at 2.01 Å (P–O–Pt 125 to 131°) and 1 Sr at 2.61 to 2.64 Å", "O4": "1 P at 1.52 Å and 1 Pt at 1.97 Å (P–O–Pt 135°)"}, "shortest_distances_of_other_pairs_Å": {"Sr–Pt": 3.74}, "lowest_mixture_of_other_formulas": [{"formula": "SrP2O6", "space_group": "P2_1/c", "share_of_atoms": 0.75, "formation_energy_eV_per_atom": -2.736, "structure_is_from": "the Materials Project"}, {"formula": "PtO2", "space_group": "Pnnm", "share_of_atoms": 0.25, "formation_energy_eV_per_atom": -0.625, "structure_is_from": "the Materials Project"}], "energy_above_that_mixture_meV_per_atom": -3}, "notes_on_the_results": {"notes": ["Through its 8 O, Sr shares edges with 2 Sr, 2 Pt and 2 P, and corners with 4 P. Through its 6 O, Pt shares edges with 2 Sr, and corners with 6 P. Through its 4 O, P shares an edge with 1 Sr, and corners with 2 Sr and 3 Pt.", "The relaxed crystal is itself among the listed phases, one built by analogy with a form of SrSnP₂O₈.", "No moments survive from a start with parallel spins.", "The band gap is indirect, from Γ to the zone-boundary point k = (0.5, 0.5, −0.5). The least direct gap lies at Γ. Here k is in the reciprocal axes of the conventional cell."]}, "run_times": {"relaxation_and_ground_state": ["The learned potential PET-MAD, first guess at the structure, which DFT may not use (24 atoms): 16 s on 4 vCPUs (AMD EPYC).", "Our DFT code, r²SCAN single point, 2 runs (24 atoms): 12 s (36 k-points, spin-polarised) and 14 s (135 k-points) on 16 vCPUs (AMD EPYC).", "Our DFT code, r²SCAN single point (24 atoms, 24 k-points): 9 s on 4 vCPUs (AMD EPYC).", "Our DFT code, r²SCAN relaxation (24 atoms, 36 k-points, 6 steps): 12 s on 16 vCPUs (AMD EPYC).", "Our DFT code, r²SCAN single point with band energies, 2 runs (24 atoms, 36 k-points): 12 s (bands at 18 k-points) and 13 s (bands at 80 k-points) on 16 vCPUs (AMD EPYC).", "Our DFT code, r²SCAN+SOC single point with band energies (24 atoms, 24 k-points, bands at 11 k-points): 14 s on 16 vCPUs (AMD EPYC).", "Together these used 22 vCPU-minutes."]}}